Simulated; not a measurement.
{"material": "amorphous SiO₂/largely crystalline HfO₂ with an oxide layer of Zr, at 3.6×10¹⁴ cations/cm²", "family": "thinner and thicker dipole layers between amorphous silica and largely crystalline hafnia", "design": {"dopant": "Zr", "codopant": null, "share": 50, "cations": 4}, "added_cations_1e14_per_cm2": {"Zr": 3.63}, "method": "Learned potentials made this structure. NEP89 quenched the two films, and PET-MAD relaxed them, and then, with every mass set to 25 u, melted the middle of the stack at 5000 K, held it at 3200 K for 4.5 ps, cooled it to 1400 K in 9 ps and then to 100 K, and relaxed it. r²SCAN at 500 eV (PAW, Γ point, dipole correction) then relaxed it for up to 12 steps, towards 0.12 eV/Å. Atoms tagged 0 stayed where the potentials put them, and those tagged 2 moved as one body. The undoped stacks' and crystalline oxides' values were calculated beforehand in the DFT code, with the same PAW files. A threshold shift is the vacuum step of a blank, which is the same stack with a layer of HfO₂, less this stack's. The blank's layer has as many cations as this one. What HSE06 adds to the blank is taken from a blank with eight. No cell was tested for whether bonds still join the silica to the hafnia.", "check_against_measurements": "At this dose the method failed its check. With La, Al and Y, mean shifts from the blank were 0.165 V off, where predicting no shift gives 0.166, though the three came out in the measured order. From the stack with no layer, which wasn't the check's zero, they were 0.05 V off. The measured values were interpolated or scaled from other doses, and the other elements and quantities are unchecked at this one. No measured shift was compared for Zr.", "limits": "There is no silicon channel, gate metal or fixed charge, and the layer was put at the interface by hand. The potentials have no explicit long-range electrostatics. PET-MAD's energies favour large dipoles more than r²SCAN's do, so it probably exaggerates differences between layers. The slab's free faces can set its gap. The melt's height is fixed by an assumed volume for each oxide, which the added thickness mostly repeats.", "note": "This is one small glass. Its step scatters from glass to glass by 0.6 to 1.2 V, depending on the layer, so only the mean of many is a prediction. A state's shares are as the DFT code divides it among the atoms, and another division would give other shares.", "zero_of_the_shifts": "The blank only adds HfO₂ to HfO₂, which should shift nothing, yet its vacuum step lies 0.21 ± 0.05 V from that of the stack with no layer, for an unknown cause. So the zero of these shifts is unsure by about that much, and those from the blank were mostly more negative than the measured ones. This layer's mean shift is negative from the blank and positive from the stack with no layer, so the calculation doesn't show which way it moves a threshold.", "threshold_shift_of_all_cells_V": {"mean": -0.005, "standard_error": 0.066, "cells": 126, "mean_from_the_stack_with_no_layer": 0.207}, "r2SCAN": {"vacuum_step_hafnia_less_silica_eV": -0.51, "slab_gap_eV": 4.378, "highest_filled_state_shares": {"Si": 0.0, "O": 0.95, "Hf": 0.05, "Zr": 0.0}, "lowest_empty_state_shares": {"Si": 0.01, "O": 0.35, "Hf": 0.26, "Zr": 0.38}, "threshold_shift_V": 0.011, "largest_force_left_eV_per_angstrom": 0.104, "dopants": {"Zr": {"effective_coordination_number": 4.69, "oxygen_bond_angstrom": 2.044, "share_of_its_oxygens_on_Si": 0.44, "share_of_its_oxygens_on_Hf": 0.61}}, "Si_O_Si_bridges": 41, "oxygens_on_one_Si": 14, "O_O_bonds": 0}, "structure_from_the_learned_potentials": {"cell_angstrom": [10.5, 10.5, 29.0], "elements": "Si O O Si Si Si Si O O Si Si O Si O O O O O O Si O O Si O O O O Si O Si O Si O O O O O O Si O O O Si O Si O Si Si O Si O Si Si O O Si O O O O O O O Si O Si O O O O O O O O O O Hf O O O O O O Hf Hf O Hf Hf Hf Hf O Hf O O Hf Hf Hf O O O O O O Hf Hf O O O O O O O Hf O O Hf O O O O O Hf O Hf O O O O O O O Hf O Hf O Hf Hf O O O Hf O Hf Hf O O O Zr O O O Zr O Zr O Zr", "tags": "111001111100101010001101100110101000101010111000011100101001101101110101111211211211111112111211211121221121112122111221211122121221121121112211111111111111", "positions_angstrom": [[1.227, 0.576, 12.286], [6.299, 7.093, 12.044], [3.77, 7.777, 11.397], [3.596, 3.694, 6.777], [5.059, 10.08, 8.597], [7.804, 3.796, 12.737], [4.746, 6.57, 11.9], [10.27, 10.325, 12.314], [5.294, 0.067, 17.989], [0.561, 7.384, 13.49], [6.963, 6.134, 8.365], [6.933, 4.547, 8.655], [9.085, 10.157, 11.208], [4.485, 0.013, 5.387], [6.31, 3.043, 12.903], [4.47, 0.942, 7.901], [2.327, 10.09, 11.588], [0.477, 1.61, 8.044], [4.698, 9.013, 7.45], [1.615, 8.083, 7.236], [6.373, 5.296, 17.438], [10.373, 6.031, 9.466], [4.222, 6.594, 6.73], [0.642, 4.574, 11.549], [8.001, 3.632, 11.094], [10.227, 4.294, 7.386], [6.672, 10.283, 8.764], [3.759, 9.394, 11.369], [1.072, 1.965, 11.429], [5.058, 1.201, 6.384], [8.78, 6.127, 11.45], [3.952, 9.093, 5.986], [9.852, 10.436, 9.819], [4.401, 7.62, 5.45], [2.312, 8.982, 6.027], [0.42, 6.954, 7.164], [8.357, 8.7, 11.279], [8.428, 6.353, 7.662], [4.384, 3.899, 9.958], [5.656, 6.439, 7.473], [1.611, 8.49, 14.052], [4.059, 3.789, 8.325], [1.55, 3.394, 10.844], [4.706, 5.354, 10.756], [7.223, 3.272, 9.658], [4.502, 2.638, 5.933], [7.608, 0.792, 7.865], [0.862, 3.185, 7.861], [8.03, 2.126, 8.736], [7.644, 7.258, 11.135], [4.242, 6.375, 13.48], [10.375, 5.959, 11.072], [9.959, 5.845, 7.903], [2.048, 3.235, 6.761], [7.879, 0.693, 11.553], [10.395, 0.1, 8.298], [7.014, 7.096, 9.648], [1.39, 3.783, 9.288], [3.802, 5.15, 6.129], [3.18, 3.358, 10.901], [4.907, 9.976, 12.356], [8.996, 0.065, 7.436], [0.48, 3.578, 15.42], [5.085, 3.214, 14.07], [0.916, 9.347, 8.037], [9.478, 3.035, 15.166], [5.689, 2.895, 10.125], [4.261, 9.817, 9.914], [6.688, 1.162, 6.549], [0.602, 7.182, 11.853], [2.917, 7.122, 7.645], [7.599, 5.106, 13.652], [3.56, 10.084, 19.666], [1.416, 1.014, 16.72], [9.999, 2.698, 18.27], [6.834, 0.112, 23.613], [4.805, 3.53, 17.416], [2.503, 9.292, 17.187], [8.764, 5.889, 21.973], [1.084, 7.96, 19.174], [1.647, 0.836, 13.819], [10.028, 3.848, 21.232], [8.608, 4.137, 16.118], [7.021, 9.963, 18.749], [1.771, 10.03, 15.295], [6.735, 8.127, 19.524], [3.066, 0.638, 18.066], [5.47, 6.524, 18.927], [0.334, 2.254, 20.247], [5.361, 5.689, 22.482], [9.214, 7.34, 19.902], [5.652, 2.229, 20.69], [9.407, 9.413, 18.624], [3.674, 9.28, 22.441], [2.713, 7.511, 17.977], [10.406, 5.767, 20.687], [7.7, 7.467, 21.267], [3.997, 2.288, 19.314], [7.107, 10.226, 14.322], [8.191, 1.129, 18.66], [6.746, 4.69, 23.457], [8.608, 7.069, 16.481], [0.466, 7.39, 21.737], [5.594, 9.731, 22.422], [7.941, 2.941, 17.831], [3.691, 7.302, 19.906], [7.508, 2.555, 21.523], [6.31, 5.932, 20.72], [4.087, 4.959, 18.792], [9.554, 7.815, 13.934], [2.086, 2.352, 21.358], [10.229, 9.554, 16.021], [2.838, 0.424, 21.185], [6.159, 7.759, 22.593], [7.33, 9.76, 16.752], [9.965, 7.322, 17.983], [3.631, 3.672, 13.609], [6.479, 0.144, 20.806], [4.72, 3.976, 21.46], [1.063, 5.946, 14.073], [3.607, 6.42, 22.985], [3.04, 3.999, 20.346], [1.606, 3.513, 19.039], [8.399, 8.757, 15.24], [8.642, 9.146, 21.884], [9.986, 0.68, 21.328], [4.05, 1.784, 16.69], [8.998, 2.276, 23.562], [6.6, 7.47, 15.019], [1.934, 5.515, 20.95], [4.554, 1.166, 22.009], [10.096, 0.578, 17.512], [8.923, 2.942, 13.616], [8.276, 0.804, 22.443], [4.136, 9.742, 15.252], [10.341, 9.145, 20.597], [8.4, 3.931, 22.658], [6.37, 3.24, 19.027], [1.126, 0.634, 19.227], [2.819, 4.194, 16.58], [2.557, 7.548, 21.74], [1.552, 9.479, 21.489], [5.705, 0.516, 16.042], [7.241, 5.614, 15.59], [1.115, 6.375, 17.176], [4.8, 7.677, 17.401], [9.948, 5.354, 18.677], [0.844, 4.277, 17.352], [5.463, 4.243, 15.307], [9.151, 1.683, 16.014], [6.524, 2.291, 16.634], [6.35, 0.694, 12.813], [3.177, 6.721, 15.872], [4.623, 7.826, 15.206], [5.154, 1.607, 14.334], [2.708, 5.103, 14.718]]}, "structure_after_r2SCAN": {"cell_angstrom": [10.5, 10.5, 29.0], "elements": "Si O O Si Si Si Si O O Si Si O Si O O O O O O Si O O Si O O O O Si O Si O Si O O O O O O Si O O O Si O Si O Si Si O Si O Si Si O O Si O O O O O O O Si O Si O O O O O O O O O O Hf O O O O O O Hf Hf O Hf Hf Hf Hf O Hf O O Hf Hf Hf O O O O O O Hf Hf O O O O O O O Hf O O Hf O O O O O Hf O Hf O O O O O O O Hf O Hf O Hf Hf O O O Hf O Hf Hf O O O Zr O O O Zr O Zr O Zr", "tags": "111001111100101010001101100110101000101010111000011100101001101101110101111211211211111112111211211121221121112122111221211122121221121121112211111111111111", "positions_angstrom": [[1.264, 0.419, 12.238], [6.331, 6.98, 12.048], [3.801, 7.62, 11.332], [3.596, 3.694, 6.777], [5.059, 10.08, 8.597], [7.882, 3.499, 12.691], [4.786, 6.432, 11.861], [10.286, 10.22, 12.299], [5.448, -0.437, 17.89], [0.687, 7.087, 13.416], [6.963, 6.134, 8.365], [6.933, 4.547, 8.655], [9.106, 10.088, 11.194], [4.485, 0.013, 5.387], [6.389, 2.754, 12.84], [4.47, 0.942, 7.901], [2.297, 9.897, 11.504], [0.477, 1.61, 8.044], [4.698, 9.013, 7.45], [1.615, 8.083, 7.236], [6.556, 4.815, 17.406], [10.391, 5.982, 9.446], [4.222, 6.594, 6.73], [0.541, 4.388, 11.515], [8.038, 3.529, 11.05], [10.227, 4.294, 7.386], [6.672, 10.283, 8.764], [3.746, 9.233, 11.309], [1.138, 1.825, 11.395], [5.058, 1.201, 6.384], [8.788, 6.051, 11.401], [3.952, 9.093, 5.986], [9.867, 10.386, 9.81], [4.401, 7.62, 5.45], [2.312, 8.982, 6.027], [0.42, 6.954, 7.164], [8.356, 8.638, 11.297], [8.428, 6.353, 7.662], [4.389, 3.829, 9.939], [5.656, 6.439, 7.473], [1.754, 8.177, 13.956], [4.059, 3.789, 8.325], [1.546, 3.285, 10.821], [4.768, 5.258, 10.701], [7.215, 3.251, 9.637], [4.502, 2.638, 5.933], [7.608, 0.792, 7.865], [0.862, 3.185, 7.861], [8.03, 2.126, 8.736], [7.66, 7.187, 11.127], [4.292, 6.114, 13.4], [10.37, 5.82, 11.035], [9.959, 5.845, 7.903], [2.048, 3.235, 6.761], [7.913, 0.638, 11.498], [10.395, 0.1, 8.298], [7.007, 7.095, 9.646], [1.39, 3.783, 9.288], [3.802, 5.15, 6.129], [3.177, 3.294, 10.875], [4.886, 9.794, 12.301], [8.996, 0.065, 7.436], [0.599, 3.194, 15.287], [5.175, 2.894, 14.001], [0.916, 9.347, 8.037], [9.59, 2.642, 15.066], [5.694, 2.831, 10.08], [4.241, 9.742, 9.877], [6.688, 1.162, 6.549], [0.715, 6.976, 11.78], [2.917, 7.122, 7.645], [7.721, 4.798, 13.617], [3.642, 9.484, 19.527], [1.539, 0.608, 16.672], [10.124, 2.191, 18.189], [6.967, -0.472, 23.501], [4.943, 3.067, 17.28], [2.626, 8.827, 17.022], [8.897, 5.304, 21.861], [1.191, 7.487, 19.02], [1.74, 0.59, 13.764], [10.161, 3.264, 21.12], [8.729, 3.714, 16.043], [7.176, 9.433, 18.65], [1.907, 9.712, 15.179], [6.884, 7.57, 19.4], [3.192, 0.137, 17.982], [5.576, 6.006, 18.845], [0.47, 1.675, 20.151], [5.494, 5.104, 22.371], [9.359, 6.769, 19.804], [5.775, 1.662, 20.586], [9.486, 8.87, 18.506], [3.807, 8.696, 22.329], [2.828, 7.052, 17.843], [10.536, 5.184, 20.594], [7.833, 6.882, 21.155], [4.114, 1.68, 19.279], [7.19, 9.831, 14.206], [8.321, 0.632, 18.54], [6.879, 4.106, 23.345], [8.768, 6.655, 16.355], [0.599, 6.805, 21.625], [5.727, 9.147, 22.311], [8.072, 2.477, 17.743], [3.79, 6.75, 19.795], [7.641, 1.971, 21.411], [6.426, 5.367, 20.604], [4.232, 4.394, 18.714], [9.67, 7.507, 13.819], [2.219, 1.767, 21.246], [10.354, 9.194, 15.862], [2.971, -0.161, 21.074], [6.292, 7.175, 22.481], [7.506, 9.379, 16.646], [10.092, 6.767, 17.893], [3.725, 3.355, 13.536], [6.612, -0.44, 20.694], [4.853, 3.391, 21.348], [1.119, 5.633, 13.988], [3.74, 5.836, 22.873], [3.175, 3.418, 20.243], [1.783, 2.894, 18.913], [8.495, 8.373, 15.13], [8.775, 8.562, 21.772], [10.119, 0.096, 21.216], [4.19, 1.311, 16.629], [9.131, 1.691, 23.45], [6.696, 7.084, 14.995], [2.067, 4.93, 20.838], [4.687, 0.582, 21.897], [10.186, 0.082, 17.406], [9.0, 2.602, 13.528], [8.409, 0.22, 22.332], [4.284, 9.354, 15.144], [10.475, 8.592, 20.486], [8.533, 3.347, 22.546], [6.476, 2.68, 18.922], [1.214, 0.054, 19.119], [2.943, 3.722, 16.474], [2.69, 6.963, 21.629], [1.685, 8.894, 21.377], [5.85, 0.093, 15.958], [7.382, 5.234, 15.564], [1.252, 5.821, 17.107], [4.91, 7.166, 17.312], [10.074, 4.789, 18.575], [0.986, 3.717, 17.281], [5.57, 3.883, 15.254], [9.288, 1.278, 15.901], [6.666, 1.873, 16.503], [6.41, 0.394, 12.77], [3.249, 6.301, 15.783], [4.715, 7.42, 15.132], [5.261, 1.288, 14.283], [2.711, 4.703, 14.67]]}, "run_times": ["melt and quench of 2 cells with the learned potential PET-MAD, 64 runs (156 atoms): 1,876 to 5,556 s each on 4 vCPUs (AMD EPYC, Intel Xeon).", "r²SCAN relaxation, 128 runs (156 atoms): 100 to 693 s each on 16 vCPUs (AMD EPYC, Intel Xeon).", "HSE06 single point, 4 runs (156 atoms): 367 to 879 s each on 16 vCPUs (AMD EPYC, Intel Xeon)."]}